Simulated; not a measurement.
{"formula": "CsDyTe4", "space_group": "P4/nbm", "property": "effective masses", "method": {"name": "r²SCAN+rVV10 without spin–orbit coupling or phonons, as the bare bands' conductivity masses, averaged over each edge's carriers at 300 K", "program": "Our DFT code and BoltzTraP2 26.3.1"}, "notes": ["A carrier's mass is the harmonic mean over directions.", "The distance to the next band is the least at one k-point, among the states within 0.1 eV of the edge.", "Spin–orbit coupling on its heavy atoms can change the masses markedly.", "Real 4f levels, which are left out, can lie within the gap, and then take the place of a band edge.", "Values are capped at 50 mₑ. A heavier mass is only rough, and the interpolation's noise can make it far too light.", "Coordinates of k are in the reciprocal axes of the conventional cell.", "The remaining notes are on the crystal's structure and ground state.", "Dy is calculated as trivalent, with its 4f electrons held in the core, so their moment and levels are left out. Its PAW file is pslibrary's, regenerated with an added f projector that was set by agreement with VASP.", "Without spin–orbit coupling, a narrow gap in r²SCAN+rVV10 of a compound of Sb, Te, Hg or Tl can be too wide as well as too narrow.", "The ground state's values with spin–orbit coupling are our DFT code's without it, plus the changes that VASP finds in r²SCAN, since our DFT code can't add it with our PAW files that hold 4f electrons in the core."], "caution": "Some of these results are doubtful; see the notes after them.", "structure": {"origin_choice": 2, "cell": {"a": 6.846, "c": 9.384}, "sites": [["Cs", "2a", 0.25, 0.25, 0], ["Dy", "2b", 0.25, 0.25, 0.5], ["Te", "8m", 0.1053, 0.8947, 0.307]], "relaxed_in": "r²SCAN+rVV10", "starting_structure": "a calculated one, made by putting other elements into a structure from the Materials Project or the Crystallography Open Database and relaxing it with the learned potential PET-OMat"}, "values": {"electron_mass_mₑ": 0.6, "electron_masses_by_direction_mₑ": {"in the ab plane": 0.42, "along c": 4.4}, "electron_density_of_states_mass_mₑ": 2.4, "effective_density_of_conduction_states_at_300_K_per_cm3": 9e+19, "conduction_bottom_at": "near k = (0.29, 0.29, 0)", "distance_to_the_next_conduction_band_eV": 0.0, "hole_mass_mₑ": 0.39, "hole_masses_by_direction_mₑ": {"in the ab plane": 0.26, "along c": "over 50"}, "hole_density_of_states_mass_mₑ": 0.94, "effective_density_of_valence_states_at_300_K_per_cm3": 2.3e+19, "valence_top_at": "Γ", "distance_to_the_next_valence_band_eV": 0.77}, "ground_state": {"method": "r²SCAN+rVV10", "program": "our DFT code", "energy_above_hull_meV_per_atom": 0, "magnetic_order_without_4f_moments": "none"}, "notes_on_the_results": {"notes": ["Holes, whose edge lies at Γ: 0.26 mₑ in the ab plane and 75 along c, with a harmonic mean of 0.39. Their density-of-states mass, with all bands and valleys, is 0.94 mₑ. At the edge's own wavevector, the next band lies 0.84 eV lower. Among the states within 0.1 eV of the edge, that vertical distance falls to about 0.77 eV.", "The gap of these bands, 0.34 eV, is well under HSE06's with spin–orbit coupling, 0.64, so a light band's mass is probably too light."], "on_the_method": {"known_error": "These bands' gap is far from HSE06's, which our tests don't cover, and a light band's mass can then be off by a factor of two or more."}}, "run_times": {"this_property": ["Our DFT code, r²SCAN+rVV10 single point with band energies, 6 runs (12 atoms, 64 k-points): from 15 s (bands at 20 k-points) to 72 s (bands at 320 k-points) on 16 vCPUs (Intel Xeon), summing to 4.9 min.", "Our DFT code, r²SCAN+rVV10 single point with band energies (12 atoms, 64 k-points, bands at 1 k-point): 40 s on 4 vCPUs (Intel Xeon).", "BoltzTraP2, band interpolation and Boltzmann transport (12 atoms, 5 bands, 605 irreducible k-points): 6 s on 4 vCPUs (Intel Xeon).", "Together these used 81 vCPU-minutes."]}}